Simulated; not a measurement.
{"formula": "MnCu3", "space_group": "Pm-3m", "property": "vacancy", "of": {"defect": "Cu vacancy", "charge": 0}, "method": {"name": "r²SCAN supercell, relaxed in a fixed cell", "program": "dft", "known_error": "In 25 pure metals the vacancy's energy was 0.3 eV from the measured one on average and up to 1.1 eV off; no alloy or metallic compound was checked, and of magnetic compounds only two oxides, whose O vacancies were 0.3 and 0.9 eV too high."}, "notes": ["It is in an antiferromagnetic supercell of 64 atoms that repeats every 10.3 Å.", "In the compound the chemical potential of Cu is at most its element's, and wherever it is lower, the vacancy costs less by as much.", "The remaining notes are on the crystal's structure and ground state.", "r²SCAN can give a metal moments that are too large, or that the real one lacks, and can choose the wrong order."], "caution": "The crystal's structure or ground state is in some doubt; see the notes after the results.", "values": {"formation_energy_with_its_atom_put_in_its_element_eV": 1.07, "the_same_with_no_atom_moved_eV": 1.18, "element_as": "fcc Cu (space group Fm-3m)", "change_of_net_moment_muB": 0.4}, "structure": {"cell": {"a": 3.673}, "sites": [["Mn", "1a", 0, 0, 0], ["Cu", "3c", 0, 0.5, 0.5]], "relaxed_in": "r²SCAN", "starting_structure": "an ordered model of a disordered alloy, made by putting other elements into a structure from the Materials Project or the Crystallography Open Database and relaxing it with the learned potential PET-OMat"}, "ground_state": {"method": "r²SCAN", "program": "dft", "energy_above_hull_meV_per_atom": 51, "magnetic_order": "antiferromagnetic"}, "notes_on_the_results": {"notes": ["A magnetic order or a slight distortion makes its Cu atoms unlike, and this is the cheapest that was calculated.", "Relaxing moves the nearest atoms: 4 Mn by 0.13 Å inwards on average; 8 Cu by 0.04 Å outwards on average.", "A learned potential (PET-OMat) gave DFT its first guesses, and found no other low minimum by pushing the atoms around this vacancy. Also relaxed: another Cu, 0.08 eV higher (its largest move is Mn's 0.12 Å).", "The remaining notes are on the crystal's structure and ground state.", "Another structure of this formula, one from the Materials Project in space group P6_3/mmc, lies 16 meV per atom below the crystal.", "In its magnetic order, a distortion strains the crystal by up to 1.4%, which is averaged out in the structure that is given."]}, "run_times": {"this_property": ["The learned potential PET-OMat, relaxations of a supercell with a vacancy (63 atoms, 2 defect positions): 27 s on 16 vCPUs (Intel Xeon).", "r²SCAN relaxation in a fixed cell, 3 runs (3×3×3 k-mesh, spin-polarised, 4 steps): from 69 s (64 atoms) to 2.6 min (63 atoms) on 16 vCPUs (AMD EPYC), summing to 5.2 min.", "r²SCAN single point, 5 runs (spin-polarised): from 15 s (8 atoms, 1,600 k-points) to 9.7 min (63 atoms, 200 k-points) on 16 vCPUs (AMD EPYC), summing to 16 min.", "r²SCAN single point (8 atoms, 216 k-points, spin-polarised): 10 s on 4 vCPUs (AMD EPYC).", "Together these used 5.7 vCPU-hours.", "Its runs, timed or not, include those on the perfect crystal, but not any shared ones behind its element's energy."]}}